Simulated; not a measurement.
{"step": "SiH3SiHSiH3* → SiH3SiH* + SiH3*", "face": "IrSi(011)", "about": "Part of a network of reactions for the thermal atomic layer deposition of IrSi on itself. The slab was cut from the crystal at rev-vdW-DF2's lattice (a = 5.556, b = 3.295, c = 6.265 Å), and is 7.4 Å thick, with its lowest 50% of atoms held and Si outermost. In rev-vdW-DF2 it had the lowest surface energy, by only 1 to 3%, of 38 endings of 9 low-index faces that aren't polar, each in its smallest cell, at chemical potentials midway between those of the film's equilibria with its two neighbouring solids. In rev-vdW-DF2's tests of this slab with Cl, CO and an adatom, a finer k-mesh than the energies' moved an energy of adsorption by up to 0.03 eV (1.6%), and more held layers by 0.07 eV (4.1%), where the percentages are of those energies' mean size.", "method": "Plane-wave PAW DFT in our DFT code. rev-vdW-DF2 made the structures and vibrations, from starts that learned potentials proposed, and r²SCAN+rVV10, optB88-vdW and RPBE are single points on those structures. optB88-vdW is close kin to rev-vdW-DF2, so their agreement shows little, and RPBE has no dispersion, so it binds large fragments too weakly. A star marks what is adsorbed. Each fragment is alone in its cell on a clean face, where a film that grows is crowded and rough. Energies are electronic, with no zero-point energy unless they say so. The slab is Ir48Si48, with its lowest 48 atoms held, in a cell of 1.57 nm² by 25 Å, with a dipole correction. Its k-mesh is 2×2 shifted for structures and 2×2 shifted for energies, which are extrapolated from a Gaussian smearing of 0.2 eV. Each energy had a search for lower electronic states. rev-vdW-DF2's also tested for a magnet, and the other methods have spin only where it found one. Wavenumbers are with the slab held still, so by the reduced mass the stretch of a bond to one of its atoms is too low, by up to about half where that atom is much the lighter. Reactants and products are each at their lowest found, and apart, from runs that aren't among those timed here. Atoms count as bonded within 1.22 times the sum of their covalent radii plus 0.1 Å, and hollows of different stacking aren't told apart.", "search": "The learned potential PET-MAD began 18 scans and 40 guesses with the bonds half made, and refined the lowest, which it also tried at 24 other places. Another learned potential climbed from 32 copies of the lowest tops. DFT tried 1 of the lowest paths, and a lower one may exist. Moves between sites and conformers are taken to be faster than the step. One calculator jumped between all these structures, which is the likely cause of any warning on its trajectory's energy.", "known_errors": ["Against 15 barriers of small molecules on Ru, Rh, Ir and NiAl, derived from measurements (three are those of functionals that match molecular beams, one of them RPBE), the mean absolute error was 0.41 eV (46% of the mean size) in rev-vdW-DF2, 0.50 (55%) in r²SCAN+rVV10, 0.35 (39%) in optB88-vdW and 0.16 (18%) in RPBE. On average rev-vdW-DF2 put the 7 from the gas 0.56 eV (77%) too low, the 5 splittings on the surface 0.29 eV (31%) too low and the 3 recombinations 0.28 eV (22%) too high. In rev-vdW-DF2, 29 differences between them of over 0.2 eV (0.87 on average) were 58% off, and 86% had the right sign. So rev-vdW-DF2 missed our pass mark (0.2 eV and 25%, with differences under 50% off and 85% right in sign). RPBE met it. Trends between faces are barely tested. No measured case had a halogen, a precursor or a large ligand, or was on Mo or a silicide.", "A random 162 steps were searched again on PET-MAD alone, about three times as hard and from another seed. In rev-vdW-DF2 its top was over 0.1 eV lower (about 14% of a typical barrier) in 24, and that much higher in 11. Only 10 of the lower ones were converged saddles that lead to the products, and those were at most 0.5 eV lower.", "As a test of the program alone, VASP made r²SCAN+rVV10 single points on the same structures for 1099 steps of smaller fragments without spin. Its barriers differed from our DFT code's by a mean 0.004 eV (0.6% of their mean size), and by at most 0.03."], "outcome": "The top is a saddle that was converged on DFT's forces, with a negative curvature along its mode. DFT relaxations from its two sides gave the structures before and after it. Those could stop at 0.05 eV/Å, so either may be a shelf and no true minimum.", "top_above_the_reactants_eV": {"rev-vdW-DF2": 0.44, "r²SCAN+rVV10": 0.32, "optB88-vdW": 0.62, "RPBE": 0.63, "range": "0.31 eV, 62% of their mean size (0.30 eV without RPBE)"}, "reaction_energy_eV": {"rev-vdW-DF2": -0.75, "r²SCAN+rVV10": -0.82, "optB88-vdW": -0.69, "RPBE": -0.64, "range": "0.18 eV, 25% of their mean size (0.13 eV without RPBE)", "signs": "agree"}, "rates": {"about": "By transition-state theory, at kT/h over the highest in free energy of the top and the two sides, with no tunnelling, diffusion or count of equivalent paths. Where two fragments meet, a constant is per site, and is to be multiplied by both coverages. The adsorbate's atoms vibrate harmonically on a rigid slab, with imaginary modes and those under 50 cm⁻¹ raised to that, which understates the entropy of what is loosely bound.", "°C": [200, 300, 400], "forward": {"rev-vdW-DF2_zero_point_change_to_the_top_eV": -0.03, "rev-vdW-DF2_prefactor_over_the_top_at_300_°C_per_s": "1.1e+12", "log10_rate_constant_per_s": {"rev-vdW-DF2": [7.6, 8.4, 9.0], "r²SCAN+rVV10": [8.9, 9.5, 9.9], "optB88-vdW": [5.7, 6.8, 7.6], "RPBE": [5.6, 6.7, 7.5], "range": [3.3, 2.8, 2.4], "range_without_RPBE": [3.2, 2.7, 2.3]}}, "backward": {"rev-vdW-DF2_zero_point_change_to_the_top_eV": 0.0, "rev-vdW-DF2_prefactor_over_the_top_at_300_°C_per_s": "9.1e+11", "log10_rate_constant_per_s": {"rev-vdW-DF2": [-0.7, 1.5, 3.1], "r²SCAN+rVV10": [-0.2, 1.9, 3.4], "optB88-vdW": [-1.9, 0.5, 2.2], "RPBE": [-1.6, 0.8, 2.4], "range": [1.7, 1.4, 1.2], "range_without_RPBE": [1.7, 1.4, 1.2]}}}, "in_rev-vdW-DF2": {"apart": {"SiH3SiHSiH3*": "Si to 1 Ir and 1 Si; H to 1 Si; Si to 2 Ir and 1 Si", "SiH3*": "Si to 2 Ir; H to 1 Ir", "SiH3SiH*": "Si to 2 Ir"}, "along_the_path": {"before": {"eV_against_the_top_on_the_structures_mesh": -0.31, "parting_Si5–Si7_Å": 2.93, "bonded": "Si to 1 Si; H to 1 Si (×2); Si to 2 Ir and 1 Si; Si to 1 Ir and 1 Si"}, "top": {"eV_against_the_top_on_the_structures_mesh": 0.0, "parting_Si5–Si7_Å": 3.27, "bonded": "Si to 1 Si; H to 1 Si (×2); Si to 2 Ir; Si to 1 Ir and 1 Si"}, "after": {"eV_against_the_top_on_the_structures_mesh": -0.68, "parting_Si5–Si7_Å": 4.39, "bonded": "Si to 2 Ir; Si to 1 Ir and 1 Si; H to 1 Si"}}, "at_the_top": {"bonds_to_the_slab_Å": {"Si1–Si(s)": [2.81], "H3–Si(s)": [1.83], "Si5–Ir(s)": [2.35, 2.54], "Si7–Ir(s)": [2.32], "Si7–Si(s)": [2.6], "H10–Si(s)": [1.66]}, "own_bonds_Å": {"Si1–H2": 1.5, "Si1–H3": 1.56, "Si1–H4": 1.5, "Si1–Si5": 2.36, "Si5–H6": 1.52, "Si7–H8": 1.49, "Si7–H9": 1.5, "Si7–H10": 1.71}, "bader_charge_e": 0.58, "bader_charges_e": {"Si1": 1.72, "Si5": 1.29, "Si7": 2.11}, "work_function_eV": {"clean": 4.95, "with_it": 4.59}, "d_band_centre_of_the_bonded_atoms_when_clean_eV": -2.12, "largest_move_of_a_slab_atom_Å": 0.27, "wavenumbers_cm-1": "104i 74 96 120 159 193 252 291 342 400 443 454 469 501 520 572 763 767 803 880 899 1038 1237 1428 1761 1986 2101 2113 2138 2162", "structure_Å": "Si1 0.00 0.00 2.59; H2 -0.26 -1.22 3.42; H3 1.28 -0.44 1.81; H4 0.51 1.11 3.45; Si5 -1.89 0.15 1.18; H6 -2.84 -0.02 2.36; Si7 -0.91 3.23 1.72; H8 0.49 3.26 2.25; H9 -1.88 3.15 2.87; H10 -1.01 4.93 1.68; Si(s) 0.99 -0.44 0.00; Ir(s) -3.14 0.31 -0.80; Ir(s) -1.09 -1.57 -0.50; Ir(s) -1.47 2.71 -0.47; Si(s) -1.27 5.19 0.06"}}, "run_times": ["a search for a fragment's poses with the learned potential PET-MAD (106 atoms): 420 s on 16 vCPUs (AMD EPYC).", "a search for a step's saddles with the learned potential PET-MAD (106 atoms): 1,645 s on 16 vCPUs (AMD EPYC).", "rev-vdW-DF2 search for a saddle and its ends in our DFT code, with the learned potential PET-MAD choosing the steps (106 atoms): 431 s on 16 vCPUs (AMD EPYC).", "rev-vdW-DF2 relaxation of a slab in our DFT code (96 atoms): 55 s on 16 vCPUs (AMD EPYC).", "rev-vdW-DF2 single point on a slab in our DFT code, with a search for lower electronic states, 3 runs (96 to 106 atoms): 29 to 278 s each on 16 vCPUs (AMD EPYC).", "r²SCAN+rVV10 single point on a slab in our DFT code, with a search for lower electronic states, 2 runs (96 to 106 atoms): 116 to 187 s each on 16 vCPUs (AMD EPYC).", "optB88-vdW single point on a slab in our DFT code, with a search for lower electronic states, 2 runs (96 to 106 atoms): 31 to 32 s each on 16 vCPUs (AMD EPYC).", "RPBE single point on a slab in our DFT code, with a search for lower electronic states, 2 runs (96 to 106 atoms): 21 to 25 s each on 16 vCPUs (AMD EPYC).", "searches for saddles and their ends with a learned potential, and not DFT (106 atoms): 24 s on one shared H100.", "rev-vdW-DF2 force constants of an adsorbate by finite differences in our DFT code, 2 runs (106 atoms): 522 to 594 s each on 16 vCPUs (AMD EPYC)."]}